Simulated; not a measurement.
{"formula": "Y4N2Se2S", "space_group": "C2/m", "property": "Bader charges", "method": {"name": "r²SCAN, with Bader's analysis of the density", "program": "our DFT code", "known_error": "In our tests on over 100 crystals, our DFT code's and VASP's mean charges of an element differed by 0.01 e in the median, and by about 0.3 e at most, in perchlorates, where our DFT code's match a calculation with all the electrons."}, "notes": ["A Bader charge is not an oxidation state: in a salt it's usually smaller, and in an alloy it also counts how the atoms share the space.", "Our own script averages the atoms' charges, and gives any maximum of the density on a bond between two like atoms of a non-metal or metalloid to those atoms.", "The remaining notes are on the crystal's structure and ground state.", "The gap in r²SCAN is typically 20 to 30% too narrow, by our tests."], "structure": {"cell": {"a": 13.254, "b": 3.905, "c": 10.077, "beta": 129.8}, "sites": [["Y", "4i", 0.241, 0, 0.3561], ["Y", "4i", 0.4415, 0, 0.1438], ["N", "4i", 0.3531, 0, 0.6403], ["Se", "4i", 0.165, 0, 0.7725], ["S", "2a", 0, 0, 0]], "relaxed_in": "r²SCAN", "starting_structure": "a calculated one, made by putting other elements into a structure from the Materials Project or the Crystallography Open Database and relaxing it with the learned potential PET-OMat"}, "values": {"mean_charges_e": {"Y": 1.99, "N": -1.85, "Se": -1.41, "S": -1.46}, "mean_basin_volumes_Å3": {"Y": 14.8, "N": 19.2, "Se": 37.5, "S": 27.7}}, "ground_state": {"method": "r²SCAN", "program": "our DFT code", "energy_above_hull_meV_per_atom": 0, "magnetic_order": "none"}, "repeats": [{"of": "Bader's analysis", "report": ["The program critic2 divided VASP's r²SCAN density of our DFT code's structure among the atoms by Bader's method.", "Bader charges, in e, as each element's mean: Y +1.98, N −1.84, Se −1.40 and S −1.45."]}], "run_times": {"this_property": ["Our DFT code, r²SCAN single point with Bader charges (9 atoms, 200 k-points): 14 s on 4 vCPUs (AMD EPYC)."]}}